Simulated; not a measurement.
{"step": "MoCl2* + H* → MoCl* + HCl*", "face": "Mo(111)", "about": "Part of a network of reactions for the thermal atomic layer deposition of Mo on itself. The slab was cut from the crystal at rev-vdW-DF2's lattice (a = 3.149 Å), and is 9.7 Å thick, with its lowest 50% of atoms held. In rev-vdW-DF2 its surface energy is 8% above that of the lowest face that was tried, (110). In rev-vdW-DF2's tests of this slab with Cl, CO and an adatom, a finer k-mesh than the energies' moved an energy of adsorption by up to 0.03 eV (1.5%), a wider cell (where the site was the same) by 0.010 eV (0.6%), and more held layers by 0.06 eV (3.7%), where the percentages are of those energies' mean size.", "method": "Plane-wave PAW DFT in our DFT code. rev-vdW-DF2 made the structures and vibrations, from starts that learned potentials proposed, and r²SCAN+rVV10, optB88-vdW and RPBE are single points on those structures. optB88-vdW is close kin to rev-vdW-DF2, so their agreement shows little, and RPBE has no dispersion, so it binds large fragments too weakly. A star marks what is adsorbed. Each fragment is alone in its cell on a clean face, where a film that grows is crowded and rough. Energies are electronic, with no zero-point energy unless they say so. The slab is Mo84, with its lowest 42 atoms held, in a cell of 1.20 nm² by 27.5 Å, with a dipole correction. Its k-mesh is 2×2 shifted for structures and 3×3 shifted for energies, which are extrapolated from a Gaussian smearing of 0.2 eV. Each energy had a search for lower electronic states. rev-vdW-DF2's also tested for a magnet, and the other methods have spin only where it found one. Wavenumbers are with the slab held still, so by the reduced mass the stretch of a bond to one of its atoms is too low, by up to about half where that atom is much the lighter. Reactants and products are each at their lowest found, and apart, from runs that aren't among those timed here. Atoms count as bonded within 1.22 times the sum of their covalent radii plus 0.1 Å, and hollows of different stacking aren't told apart.", "search": "The learned potential PET-MAD began 36 scans and 80 guesses with the bonds half made, and refined the lowest. Another learned potential climbed from 32 copies of the lowest tops. DFT tried 1 of the lowest paths, and a lower one may exist. Moves between sites and conformers are taken to be faster than the step. One calculator jumped between all these structures, which is the likely cause of any warning on its trajectory's energy.", "known_errors": ["Against 15 barriers of small molecules on Ru, Rh, Ir and NiAl, derived from measurements (three are those of functionals that match molecular beams, one of them RPBE), the mean absolute error was 0.41 eV (46% of the mean size) in rev-vdW-DF2, 0.50 (55%) in r²SCAN+rVV10, 0.35 (39%) in optB88-vdW and 0.16 (18%) in RPBE. On average rev-vdW-DF2 put the 7 from the gas 0.56 eV (77%) too low, the 5 splittings on the surface 0.29 eV (31%) too low and the 3 recombinations 0.28 eV (22%) too high. In rev-vdW-DF2, 29 differences between them of over 0.2 eV (0.87 on average) were 58% off, and 86% had the right sign. So rev-vdW-DF2 missed our pass mark (0.2 eV and 25%, with differences under 50% off and 85% right in sign). RPBE met it. Trends between faces are barely tested. No measured case had a halogen, a precursor or a large ligand, or was on Mo or a silicide.", "In all 26 whole reactions that were checked against tabulated enthalpies (of metal halides, carbonyls and RuO₄), all four methods put the way from the gaseous precursor to the film too far uphill, by a mean 1.6 to 1.9 eV a molecule (47% to 57% of the mean size). Their spread doesn't show this error, and how it's shared among the steps is unknown.", "A random 162 steps were searched again on PET-MAD alone, about three times as hard and from another seed. In rev-vdW-DF2 its top was over 0.1 eV lower (about 14% of a typical barrier) in 24, and that much higher in 11. Only 10 of the lower ones were converged saddles that lead to the products, and those were at most 0.5 eV lower.", "As a test of the program alone, VASP made r²SCAN+rVV10 single points on the same structures for 1099 steps of smaller fragments without spin. Its barriers differed from our DFT code's by a mean 0.004 eV (0.6% of their mean size), and by at most 0.03."], "outcome": "On the lowest proposed path DFT couldn't converge this step's saddle, so the barrier is only an estimate, which may be too high or too low. The top is no stationary point: DFT relaxed it with its reacting coordinates held where PET-MAD's path was highest, and with springs on any other bond within the adsorbate that was about to part. ", "in_rev-vdW-DF2": {"apart": {"MoCl2*": "Mo to 7 Mo; Cl to 1 Mo (×2)", "H*": "H to 2 Mo", "MoCl*": "Mo to 7 Mo; Cl to 1 Mo"}, "at_the_top": {"bonds_to_the_slab_Å": {"Mo1–Mo(s)": [2.46, 2.68, 2.69, 2.73, 3.02, 3.05, 3.07], "Cl2–Mo(s)": [2.61, 2.92], "Cl3–Mo(s)": [2.46]}, "own_bonds_Å": {"Mo1–Cl2": 2.94, "Mo1–Cl3": 2.51}, "bader_charge_e": -0.79, "bader_charges_e": {"Mo1": 0.22, "Cl2": -0.45, "Cl3": -0.6, "H4": 0.05}, "work_function_eV": {"clean": 4.27, "with_it": 4.52}, "d_band_centre_of_the_bonded_atoms_when_clean_eV": -0.17, "largest_move_of_a_slab_atom_Å": 0.14, "wavenumbers_cm-1": "584i 27i 70 102 115 122 166 196 206 279 486 554"}}, "notes": ["HCl* has no energy, as it relaxed to Cl* + H*."], "run_times": ["a search for a fragment's poses with the learned potential PET-MAD (87 atoms): 351 s on 16 vCPUs (AMD EPYC).", "a search for a step's saddles with the learned potential PET-MAD (88 atoms): 1,866 s on 16 vCPUs (AMD EPYC).", "rev-vdW-DF2 search for a saddle and its ends in our DFT code, with the learned potential PET-MAD choosing the steps (88 atoms): 14,985 s on 16 vCPUs (Intel Xeon).", "rev-vdW-DF2 relaxation of a slab in our DFT code (84 atoms): 71 s on 16 vCPUs (Intel Xeon).", "rev-vdW-DF2 single point on a slab in our DFT code, with a search for lower electronic states, 2 runs (84 atoms): 73 to 595 s each on 16 vCPUs (AMD EPYC, Intel Xeon).", "r²SCAN+rVV10 single point on a slab in our DFT code, with a search for lower electronic states, 2 runs (84 to 88 atoms): 220 to 504 s each on 16 vCPUs (AMD EPYC).", "optB88-vdW single point on a slab in our DFT code, with a search for lower electronic states, 2 runs (84 to 88 atoms): 70 to 170 s each on 16 vCPUs (AMD EPYC, Intel Xeon).", "RPBE single point on a slab in our DFT code, with a search for lower electronic states, 2 runs (84 to 88 atoms): 76 to 80 s each on 16 vCPUs (AMD EPYC).", "searches for saddles and their ends with a learned potential, and not DFT (88 atoms): 31 s on one shared H100.", "a run of our DFT code that needed more memory (88 atoms): 1,937 s on 16 vCPUs (Intel Xeon).", "rev-vdW-DF2 single point on a slab in our DFT code, with a search for lower electronic states (88 atoms): 410 s on 32 vCPUs (Intel Xeon).", "rev-vdW-DF2 force constants of an adsorbate by finite differences in our DFT code (88 atoms): 3,344 s on 16 vCPUs (Intel Xeon)."]}